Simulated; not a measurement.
{"material": "amorphous SiO₂/largely crystalline HfO₂ with an oxide layer of 75% Ti and 25% Be", "family": "dipole layers between amorphous silica and largely crystalline hafnia", "design": {"dopant": "Ti", "codopant": "Be", "share": 25}, "added_cations_1e14_per_cm2": {"Be": 1.81, "Ti": 5.44}, "method": "Learned potentials made this structure. NEP89 quenched the two films, and PET-MAD relaxed them, and then, with every mass set to 25 u, melted the middle of the stack at 5000 K, held it at 3200 K for 4.5 ps, cooled it to 1400 K in 9 ps and then to 100 K, and relaxed it. r²SCAN at 500 eV (PAW, Γ point, dipole correction) then relaxed it for up to 12 steps, towards 0.12 eV/Å. Atoms tagged 0 stayed where the potentials put them, and those tagged 2 moved as one body. The undoped stacks' and crystalline oxides' values were calculated beforehand in the DFT code, with the same PAW files. A threshold shift is the vacuum step of a blank, which is the same stack with a layer of HfO₂, less this stack's.", "check_against_measurements": "This method missed its check: for six elements, differences between mean shifts were 0.32 V off, where 0.25 was allowed and predicting no change gives 0.44. That supports a large change's direction, and not its size. The other quantities are unchecked. No measured shift was compared for Be. Measured with Ti alone, in other stacks: about +0.25 V for 1 nm of its oxide (Maeng et al., Applied Physics Letters 96, 082905, 2010).", "limits": "There is no silicon channel, gate metal or fixed charge, and the layer was put at the interface by hand. The potentials have no explicit long-range electrostatics. PET-MAD's energies favour large dipoles more than r²SCAN's do, so it probably exaggerates differences between layers. The slab's free faces can set its gap. The melt's height is fixed by an assumed volume for each oxide, which the added thickness mostly repeats.", "note": "This is one small glass. Its step scatters from glass to glass by 0.6 to 1.2 V, depending on the layer, so only the mean of many is a prediction. A state's shares are as the DFT code divides it among the atoms, and another division would give other shares.", "zero_of_the_shifts": "The blank only adds HfO₂ to HfO₂, which should shift nothing, yet its vacuum step lies 0.26 ± 0.05 V from that of the stack with no layer, for an unknown cause. So the zero of these shifts is unsure by about that much, and those from the blank were mostly more negative than the measured ones. This layer's mean shift is negative from the blank and positive from the stack with no layer, so the calculation doesn't show which way it moves a threshold.", "threshold_shift_of_all_cells_V": {"mean": -0.066, "standard_error": 0.066, "cells": 126, "mean_from_the_stack_with_no_layer": 0.199}, "r2SCAN": {"vacuum_step_hafnia_less_silica_eV": -3.204, "slab_gap_eV": 0.941, "highest_filled_state_shares": {"O": 0.95, "Si": 0.04, "Hf": 0.0, "Be": 0.02, "Ti": 0.0}, "lowest_empty_state_shares": {"O": 0.21, "Si": 0.01, "Hf": 0.01, "Be": 0.0, "Ti": 0.77}, "threshold_shift_V": 1.781, "largest_force_left_eV_per_angstrom": 0.104, "dopants": {"Be": {"effective_coordination_number": 2.95, "oxygen_bond_angstrom": 1.545, "share_of_its_oxygens_on_Si": 0.5, "share_of_its_oxygens_on_Hf": 0.17}, "Ti": {"effective_coordination_number": 4.8, "oxygen_bond_angstrom": 1.902, "share_of_its_oxygens_on_Si": 0.23, "share_of_its_oxygens_on_Hf": 0.73}}, "Si_O_Si_bridges": 42, "oxygens_on_one_Si": 12, "O_O_bonds": 0}, "structure_from_the_learned_potentials": {"cell_angstrom": [10.5, 10.5, 28.0], "elements": "O O Si O O O O O O Si Si O Si Si Si O O O Si O O O Si O O O Si Si O O Si O O O Si O Si O O Si O O O O O Si O Si O Si Si O O Si Si Si O O O O O Si O O O O Si Si O O O O Hf Hf O Hf O O Hf O Hf O O Hf Hf O Hf O Hf O O O O O O Hf O O O O O Hf O Hf O O Hf Hf O O Hf O O O O O O O O O Hf O O O O Hf O O Hf Hf Hf O O Hf O Hf Hf O O O O O Hf O O O O Be O O Ti O O O O Be Ti Ti O O O O Ti O Ti Ti", "tags": "1000010001111101010001000001111010010001110111011001110010010001001010101112121211112221212222111111221111212121222121221211221211112222222211221111111111111111111111", "positions_angstrom": [[5.386, 4.187, 10.028], [2.27, 1.735, 8.252], [4.449, 5.534, 6.055], [8.019, 7.15, 5.062], [8.524, 3.012, 6.287], [0.581, 7.372, 10.388], [5.318, 6.712, 5.314], [0.569, 9.319, 8.502], [6.514, 10.289, 7.552], [2.808, 0.782, 9.452], [3.456, 6.1, 11.71], [5.856, 8.64, 9.652], [0.128, 2.56, 14.072], [0.921, 0.392, 12.025], [6.81, 8.898, 8.37], [0.369, 1.413, 15.269], [5.598, 1.404, 5.689], [8.331, 9.034, 8.993], [6.651, 0.181, 5.954], [6.735, 7.722, 7.26], [9.37, 0.597, 7.706], [0.266, 1.726, 12.687], [8.494, 4.187, 7.399], [1.124, 5.967, 8.178], [9.398, 8.479, 6.753], [2.342, 7.92, 7.031], [1.857, 1.486, 6.665], [10.423, 8.104, 11.659], [4.088, 1.407, 10.203], [7.055, 5.816, 11.251], [7.63, 2.167, 11.877], [7.057, 4.287, 8.1], [6.702, 3.477, 12.382], [2.818, 5.676, 5.961], [5.484, 4.293, 8.444], [4.645, 5.111, 12.184], [4.62, 2.615, 6.187], [8.17, 0.663, 5.518], [8.886, 5.684, 6.983], [5.337, 8.557, 11.183], [2.851, 7.099, 15.417], [8.999, 7.456, 11.977], [1.88, 10.378, 6.433], [4.085, 7.539, 11.312], [0.873, 7.86, 12.96], [1.011, 5.866, 9.832], [4.791, 5.529, 7.65], [5.998, 4.604, 11.459], [4.724, 9.932, 11.742], [1.972, 9.331, 7.666], [1.638, 6.504, 6.711], [8.778, 2.719, 10.949], [10.347, 9.735, 11.62], [7.55, 6.912, 12.341], [9.27, 1.555, 6.383], [6.573, 7.714, 5.64], [2.52, 5.624, 10.502], [0.367, 1.914, 6.106], [4.869, 4.063, 5.455], [6.499, 1.274, 11.09], [4.868, 2.918, 7.789], [9.285, 6.987, 6.101], [3.149, 9.836, 8.658], [7.543, 6.205, 13.812], [9.59, 3.572, 8.427], [6.321, 9.27, 5.168], [4.966, 1.016, 11.51], [9.541, 9.507, 8.009], [1.712, 0.682, 10.655], [3.066, 2.214, 5.867], [0.047, 4.776, 10.447], [0.346, 6.641, 5.709], [4.875, 4.58, 18.842], [8.497, 9.268, 18.895], [10.138, 5.105, 19.01], [3.115, 0.727, 21.401], [6.678, 5.78, 19.259], [8.364, 9.819, 20.922], [4.868, 9.69, 18.791], [6.613, 7.414, 22.935], [8.515, 5.086, 15.078], [5.036, 8.439, 17.013], [3.539, 9.544, 14.977], [6.739, 1.691, 17.426], [10.114, 5.975, 21.412], [3.11, 4.6, 22.885], [8.368, 3.31, 22.508], [6.377, 3.266, 18.639], [4.866, 8.562, 22.506], [6.047, 2.431, 15.674], [1.366, 7.091, 21.119], [4.863, 1.845, 21.115], [4.865, 7.093, 21.117], [3.112, 9.851, 22.869], [7.731, 5.253, 16.929], [2.431, 5.097, 14.853], [4.102, 4.149, 14.789], [4.809, 0.77, 17.497], [1.124, 2.566, 17.906], [10.065, 6.185, 15.384], [10.113, 7.413, 22.935], [3.114, 5.974, 21.412], [3.122, 0.549, 19.3], [10.134, 1.254, 17.281], [9.897, 9.675, 17.352], [10.1, 0.481, 19.268], [6.614, 5.977, 21.409], [1.107, 9.282, 18.816], [10.118, 2.16, 22.928], [4.551, 1.752, 12.925], [8.364, 8.564, 22.507], [1.137, 7.712, 17.492], [8.369, 4.569, 20.929], [1.368, 1.844, 21.11], [1.36, 9.816, 20.921], [6.811, 0.362, 19.069], [6.617, 9.856, 22.878], [6.5, 8.334, 19.105], [4.87, 9.817, 20.923], [10.119, 4.603, 22.886], [1.497, 4.376, 18.674], [3.114, 2.157, 22.935], [8.736, 2.644, 17.918], [3.144, 8.541, 18.858], [4.86, 4.567, 20.929], [4.864, 3.31, 22.51], [1.092, 9.018, 15.21], [6.615, 4.603, 22.88], [3.068, 7.055, 17.441], [8.264, 4.415, 18.705], [9.952, 8.094, 16.013], [3.185, 1.678, 15.692], [8.363, 7.094, 21.118], [10.116, 0.725, 21.402], [6.614, 2.163, 22.931], [1.365, 8.56, 22.506], [6.614, 0.728, 21.403], [3.117, 7.411, 22.938], [10.114, 9.854, 22.877], [8.366, 1.844, 21.115], [10.023, 8.27, 19.542], [3.446, 3.212, 18.523], [1.367, 3.309, 22.508], [1.365, 4.565, 20.927], [6.5, 8.142, 12.242], [8.858, 9.095, 14.691], [7.948, 1.218, 13.209], [9.62, 3.632, 9.959], [2.091, 5.162, 16.916], [2.718, 6.303, 13.165], [2.994, 1.55, 17.757], [8.228, 0.818, 16.324], [8.121, 7.858, 17.242], [1.706, 0.189, 17.186], [9.267, 3.371, 14.442], [4.95, 9.33, 15.652], [7.775, 0.036, 14.626], [6.506, 7.112, 17.734], [3.064, 5.742, 19.253], [6.145, 9.998, 15.022], [1.295, 3.67, 14.169], [4.938, 5.946, 17.381], [2.294, 8.216, 13.975], [1.932, 10.364, 13.242], [2.07, 0.185, 15.169], [4.596, 2.438, 14.629]]}, "structure_after_r2SCAN": {"cell_angstrom": [10.5, 10.5, 28.0], "elements": "O O Si O O O O O O Si Si O Si Si Si O O O Si O O O Si O O O Si Si O O Si O O O Si O Si O O Si O O O O O Si O Si O Si Si O O Si Si Si O O O O O Si O O O O Si Si O O O O Hf Hf O Hf O O Hf O Hf O O Hf Hf O Hf O Hf O O O O O O Hf O O O O O Hf O Hf O O Hf Hf O O Hf O O O O O O O O O Hf O O O O Hf O O Hf Hf Hf O O Hf O Hf Hf O O O O O Hf O O O O Be O O Ti O O O O Be Ti Ti O O O O Ti O Ti Ti", "tags": "1000010001111101010001000001111010010001110111011001110010010001001010101112121211112221212222111111221111212121222121221211221211112222222211221111111111111111111111", "positions_angstrom": [[5.386, 4.157, 10.037], [2.27, 1.735, 8.252], [4.449, 5.534, 6.055], [8.019, 7.15, 5.062], [8.524, 3.012, 6.287], [0.876, 7.34, 10.439], [5.318, 6.712, 5.314], [0.569, 9.319, 8.502], [6.514, 10.289, 7.552], [2.901, 0.796, 9.371], [3.565, 6.228, 11.541], [5.807, 8.602, 9.624], [0.288, 2.508, 13.802], [1.012, 0.342, 11.834], [6.81, 8.898, 8.37], [0.634, 1.375, 14.966], [5.598, 1.404, 5.689], [8.324, 9.037, 9.001], [6.651, 0.181, 5.954], [6.735, 7.722, 7.26], [9.37, 0.597, 7.706], [0.294, 1.642, 12.453], [8.494, 4.187, 7.399], [1.124, 5.967, 8.178], [9.398, 8.479, 6.753], [2.342, 7.92, 7.031], [1.857, 1.486, 6.665], [10.542, 8.08, 11.586], [4.22, 1.4, 10.039], [7.23, 5.801, 11.027], [7.727, 2.33, 11.78], [7.057, 4.287, 8.1], [6.757, 3.592, 12.377], [2.818, 5.676, 5.961], [5.484, 4.293, 8.444], [4.868, 5.452, 12.081], [4.62, 2.615, 6.187], [8.17, 0.663, 5.518], [8.886, 5.684, 6.983], [5.38, 8.651, 11.176], [3.12, 7.129, 15.008], [9.068, 7.504, 11.67], [1.88, 10.378, 6.433], [3.97, 7.835, 11.511], [0.797, 7.883, 13.03], [1.226, 5.854, 9.793], [4.791, 5.529, 7.65], [6.105, 4.692, 11.366], [5.018, 10.095, 11.727], [1.972, 9.331, 7.666], [1.638, 6.504, 6.711], [8.901, 2.968, 10.978], [10.458, 9.691, 11.431], [7.671, 6.915, 12.116], [9.27, 1.555, 6.383], [6.573, 7.714, 5.64], [2.841, 5.703, 10.224], [0.367, 1.914, 6.106], [4.869, 4.063, 5.455], [6.63, 1.503, 10.9], [4.868, 2.918, 7.789], [9.285, 6.987, 6.101], [3.149, 9.836, 8.658], [7.784, 6.235, 13.588], [9.59, 3.572, 8.427], [6.321, 9.27, 5.168], [5.124, 1.153, 11.334], [9.541, 9.507, 8.009], [1.817, 0.738, 10.544], [3.066, 2.214, 5.867], [0.343, 4.728, 10.448], [0.346, 6.641, 5.709], [5.18, 4.59, 18.43], [8.782, 9.262, 18.457], [10.43, 5.118, 18.646], [3.414, 0.718, 20.986], [6.966, 5.793, 18.861], [8.664, 9.809, 20.507], [5.156, 9.696, 18.381], [6.913, 7.404, 22.52], [8.793, 5.07, 14.764], [5.293, 8.434, 16.61], [3.826, 9.566, 14.582], [6.984, 1.714, 17.048], [10.414, 5.965, 20.997], [3.41, 4.591, 22.47], [8.668, 3.3, 22.093], [6.684, 3.27, 18.302], [5.166, 8.552, 22.091], [6.242, 2.608, 15.416], [1.666, 7.081, 20.704], [5.163, 1.836, 20.7], [5.165, 7.083, 20.702], [3.412, 9.842, 22.454], [8.014, 5.275, 16.582], [2.389, 5.142, 14.529], [4.141, 4.301, 14.505], [5.1, 0.756, 17.092], [1.406, 2.579, 17.544], [10.428, 6.079, 15.043], [10.413, 7.403, 22.52], [3.414, 5.964, 20.997], [3.467, 0.561, 18.915], [10.405, 1.255, 16.928], [10.201, 9.641, 16.932], [10.376, 0.461, 18.864], [6.913, 5.968, 20.994], [1.388, 9.249, 18.402], [10.418, 2.151, 22.513], [4.623, 1.934, 12.684], [8.664, 8.555, 22.092], [1.43, 7.678, 17.125], [8.669, 4.56, 20.514], [1.668, 1.835, 20.695], [1.66, 9.807, 20.506], [7.079, 0.362, 18.702], [6.916, 9.847, 22.463], [6.798, 8.329, 18.673], [5.17, 9.808, 20.508], [10.419, 4.593, 22.471], [1.781, 4.386, 18.303], [3.414, 2.148, 22.52], [9.032, 2.674, 17.515], [3.435, 8.544, 18.459], [5.16, 4.557, 20.514], [5.164, 3.3, 22.095], [1.45, 9.072, 15.002], [6.915, 4.594, 22.465], [3.372, 7.067, 17.043], [8.558, 4.417, 18.328], [10.279, 8.083, 15.549], [3.444, 1.74, 15.392], [8.663, 7.084, 20.703], [10.416, 0.716, 20.987], [6.914, 2.154, 22.516], [1.664, 8.551, 22.091], [6.914, 0.718, 20.988], [3.417, 7.401, 22.523], [10.414, 9.845, 22.462], [8.666, 1.835, 20.7], [10.288, 8.265, 19.132], [3.735, 3.241, 18.125], [1.667, 3.3, 22.093], [1.664, 4.556, 20.512], [6.537, 8.067, 12.143], [9.129, 9.101, 14.311], [8.061, 1.297, 13.018], [9.78, 3.721, 9.924], [2.312, 5.213, 16.576], [2.569, 6.249, 12.818], [3.268, 1.586, 17.381], [8.472, 0.775, 16.03], [8.43, 7.844, 16.802], [1.996, 0.211, 16.862], [9.449, 3.296, 14.256], [5.195, 9.333, 15.285], [8.023, 0.023, 14.331], [6.81, 7.106, 17.306], [3.377, 5.754, 18.856], [6.404, 10.017, 14.721], [1.464, 3.595, 13.81], [5.24, 5.943, 16.968], [2.512, 8.227, 13.608], [2.098, 10.294, 12.957], [2.372, 0.19, 14.85], [4.778, 2.654, 14.354]]}, "run_times": ["melt and quench of 2 cells with the learned potential PET-MAD, 64 runs (166 atoms): 2,324 to 5,666 s each on 4 vCPUs (AMD EPYC, Intel Xeon).", "r²SCAN relaxation, 128 runs (166 atoms): 115 to 806 s each on 16 vCPUs (AMD EPYC, Intel Xeon).", "HSE06 single point, 4 runs (166 atoms): 637 to 804 s each on 16 vCPUs (AMD EPYC, Intel Xeon)."]}